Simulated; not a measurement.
{"formula": "LaAgTiO4", "space_group": "P4/nmm", "property": "relaxed structure and formation energy", "method": {"name": "r²SCAN", "program": "dft", "known_error": "On oxides and halides in our tests, it missed measured formation enthalpies by 0.07 eV per atom and volumes by 1% on average. Its competing phases and elements may have used one too. Put on one zero, their energies agreed within 0.13 meV per atom in nine of ten, but about one magnetic run in fifty ended in another state."}, "notes": ["A learned potential took the relaxation's first steps, and DFT finished it. No distortion of lower symmetry was looked for, except any that an order of spins or orbitals brings, so the crystal may be unstable against one.", "The hull is built from a list of measured and predicted phases of these elements, in the same method. Most of those were relaxed by a learned potential and then loosely by DFT, which in a few left the potential's cell as it was.", "In our tests the cohesive energies of 22 transition metals missed by 0.4 eV per atom on average, and a compound carries its elements' errors in proportion.", "A label such as O1 counts that element's sites, in the structure's order.", "Our list of phases has no other structure of this formula, so none was compared.", "r²SCAN puts Cu's and Ag's filled d levels too high, so such a compound's gap is typically 0.8 to 1.5 eV too narrow, and can close."], "caution": "Some of these results are doubtful; see the notes after them.", "structure": {"origin_choice": 2, "cell": {"a": 3.717, "c": 13.532}, "sites": [["Ag", "2c", 0.25, 0.25, 0.0759], ["La", "2c", 0.25, 0.25, 0.3923], ["Ti", "2c", 0.25, 0.25, 0.7739], ["O", "2c", 0.25, 0.25, 0.5692], ["O", "2c", 0.25, 0.25, 0.9046], ["O", "4f", 0.75, 0.25, 0.2649]], "relaxed_in": "r²SCAN", "before_relaxation": {"source": "a measured one from the Crystallography Open Database", "space_group": "P4/nmm", "origin_choice": 2, "cell": {"a": 3.747, "c": 13.275}, "sites": [["Ag", "2c", 0.25, 0.25, 0.0806], ["La", "2c", 0.25, 0.25, 0.3908], ["Ti", "2c", 0.25, 0.25, 0.776], ["O", "2c", 0.25, 0.25, 0.577], ["O", "2c", 0.25, 0.25, 0.904], ["O", "4f", 0.75, 0.25, 0.259]]}}, "values": {"formation_energy_eV_per_atom": -2.808, "energy_above_hull_meV_per_atom": 83, "cohesive_energy_eV_per_atom": 6.07, "band_gap_eV": 1.93, "gap_is_direct": false, "least_direct_gap_eV": 2.29, "density_g_per_cm3": 6.37, "volume_Å3_per_atom": 13.35, "magnetic_order": "none", "dimensions_of_bonding": 3, "is_polar": false, "nearest_neighbours_Å": {"Ti–O": 1.77, "Ag–O": 2.32, "La–O": 2.39}, "neighbours": {"Ag": "5 O (1 at 2.32 and 4 at 2.64 Å) [AgO₅ square pyramid; 4 more O at 3.16 Å]", "La": "9 O (1 at 2.39, 4 at 2.53 and 4 at 2.68 Å)", "Ti": "6 O (1 at 1.77, 4 at 1.93 and 1 at 2.77 Å) [TiO₅ square pyramid]", "O1": "5 La (1 at 2.39 and 4 at 2.68 Å) and 1 Ti at 2.77 Å", "O2": "1 Ti at 1.77 Å and 5 Ag (1 at 2.32 and 4 at 2.64 Å)", "O3": "2 Ti at 1.93 Å (148° apart) and 2 La at 2.53 Å"}, "shortest_distances_of_other_pairs_Å": {"Ag–Ti": 3.32, "Ag–Ag": 3.34, "La–Ti": 3.46, "La–La": 3.72, "Ti–Ti": 3.72}, "lowest_mixture_of_other_formulas": [{"formula": "La2Ti2O7", "space_group": "P2_1", "share_of_atoms": 0.786, "formation_energy_eV_per_atom": -3.639, "structure_is_from": "the Materials Project"}, {"formula": "Ag2O", "space_group": "Pn-3m", "share_of_atoms": 0.214, "formation_energy_eV_per_atom": -0.148, "structure_is_from": "the Materials Project"}], "energy_above_that_mixture_meV_per_atom": 83}, "measured": ["Measured at an unlisted temperature: a = 3.747 Å and c = 13.275 Å (Toda et al., Solid State Ionics, 1995; COD 1509434). The relaxed volume is 0.3% larger. In the measured cell, the relaxed fractional coordinates put every atom within 0.11 Å of its measured place.", "Measured: volume 13.31 Å³/atom (diffraction)."], "notes_on_the_results": {"notes": ["In a separate calculation of its elastic constants at 0 K, a strain lowered the structure's energy, so it came out mechanically unstable. These values are for it undistorted.", "The formation energy is relative to fcc Ag, double hcp La, ω-Ti (lower in r²SCAN than its usual form) and O₂ molecules.", "The relaxed crystal is itself among the listed phases, one from the Materials Project, and the Materials Project or the COD lists a sample in its space group.", "No moments survive from a start with parallel spins.", "The band gap is indirect, from X to Γ. The least direct gap lies at a point near k = (0.04, 0, 0). Here k is in the reciprocal axes of the conventional cell."]}, "run_times": {"relaxation_and_ground_state": ["r²SCAN single point, 2 runs (14 atoms): 7 s (196 k-points) and 13 s (50 k-points, spin-polarised) on 4 vCPUs (AMD EPYC).", "r²SCAN relaxation (14 atoms, 50 k-points, 6 steps): 12 s on 4 vCPUs (AMD EPYC).", "r²SCAN single point with band energies, 3 runs (14 atoms, 50 k-points): from 4 s (bands at 7 k-points) to 12 s (bands at 41 k-points) on 4 vCPUs (AMD EPYC), summing to 20 s.", "Together these used 3.5 vCPU-minutes."]}}